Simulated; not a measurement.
{"formula": "K3Na2NpO6", "space_group": "C2/m", "property": "spin–orbit splittings at the band edges", "method": {"name": "r²SCAN with spin–orbit coupling", "program": "dft", "known_error": "In our tests on 11 semiconductors with no atom heavier than tellurium, r²SCAN's split-off energies were typically 5% under the measured ones (in Carrier and Wei, arXiv:cond-mat/0403409), while its gaps are usually too narrow, and its spin splittings have had only one test against measurement (Sakano et al., arXiv:1205.3005)."}, "notes": ["The bands, and so the gap, were made self-consistent with spin–orbit coupling, with no atom moved.", "The crystal has an inversion, which with time reversal keeps every level twofold, so no band's spins are split.", "Coordinates of k are in the reciprocal axes of the conventional cell.", "The remaining notes are on the crystal's structure and ground state.", "Where empty 5f levels set the gap, that in r²SCAN can be far narrower than a hybrid functional's, and we haven't tested it against measurement.", "With spin–orbit coupling a gap in r²SCAN is usually too narrow, so it needn't be nearer the real one than the gap without."], "structure": {"cell": {"a": 5.976, "b": 10.301, "c": 6.331, "beta": 107.89}, "sites": [["K", "2a", 0, 0, 0], ["K", "4g", 0, 0.3199, 0], ["Na", "4h", 0, 0.166, 0.5], ["Np", "2d", 0, 0.5, 0.5], ["O", "4i", 0.2892, 0, 0.697], ["O", "8j", 0.2045, 0.3599, 0.6921]], "relaxed_in": "r²SCAN", "starting_structure": "a calculated one from the Alexandria database"}, "values": {"r²SCAN_gap_without_the_coupling_eV": 1.56, "r²SCAN_gap_with_the_coupling_eV": 1.21, "valence_top_at": "zone-boundary point k = (0, 1, 0)", "conduction_bottom_at": "zone-boundary point k = (0, 1, 0.5)", "valence_spin_splitting_meV": 0, "valence_spin_splitting_coefficient_α_eV_Å": 0, "conduction_spin_splitting_meV": 0, "conduction_spin_splitting_coefficient_α_eV_Å": 0}, "ground_state": {"method": "r²SCAN", "program": "dft", "energy_above_hull_meV_per_atom": 8, "magnetic_order": "none"}, "notes_on_the_results": {"notes": ["Without the coupling, the valence edge at the zone-boundary point k = (0, 1, 0) has three levels within 267 meV. With it, the second pair of levels there lies 136 meV lower than the first, and the third 648 meV lower. The closest fit to one threefold level has a split-off energy of 536 meV. That doesn't count as a value, since without the coupling another level lies only 92 meV beyond them, and may be among those pairs.", "Without the coupling, the conduction edge isn't a threefold level that lies clear of the other bands, so it gets no split-off energy."]}, "run_times": {"this_property": ["r²SCAN+SOC single point with band energies (12 atoms, 60 k-points, with a search for the band edges over many further k-points): 59 s on 16 vCPUs (AMD EPYC)."]}}